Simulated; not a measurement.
{"pair": "H–Zn", "atomic_numbers": [1, 30], "series": ["Short-range repulsion between H and another atom", "Short-range repulsion between Zn and another atom"], "about": "The energy of two neutral atoms as they're pushed together, over that of the separate atoms in the same method. It sets how an ion scatters and slows in plasma etching, sputtering and implantation. Each value is that of the lowest electronic state found with the nuclei at rest. A real collision can be too fast to stay in that state, and can eject electrons, and in a solid the neighbours change the last few eV.", "method": "All-electron calculations in PySCF, spin-unrestricted, with scalar relativity (spin-free X2C), Gaussian nuclei, density fitting and no spin–orbit coupling. The basis is Dyall's uncontracted all-electron triple-zeta one, to which we added even-tempered diffuse functions, and d and f functions in its gaps. It has no counterpoise correction. Of the functionals, r²SCAN is the main one, and only ωB97M-V has a term for dispersion.", "search": "At each distance r²SCAN searched the spins and the numbers of filled σ, π, δ and φ orbitals, in the like double-zeta basis, with real orbitals and the symmetry C2v. It moved one electron at a time, tried the neighbouring distances' configurations and orbitals, and tried opposite spins on the two atoms. The other methods ranked up to twelve of its configurations within 2 eV of its lowest, in that basis. Its own lowest few and each of theirs were then run in the triple-zeta basis, where each method gives its lowest. They all start from r²SCAN's orbitals, so they can miss a state that it puts higher or lacks, as where Hartree–Fock would part the two spins further, or slide into another of the same symmetry. No solution's stability was tested, so one may be a saddle point, and too high. For each free atom, up to eight within 2 eV were run in every method. A d-block atom was also run from every high-spin filling of its s and d orbitals, and of their hybrids. Under about 100 eV, Hartree–Fock then made a like search of its own for the pair, and gives the lower of its two results. MP2 and CCSD(T) weren't run on that search's states.", "correlated_methods": "CCSD(T) is unrestricted MP2 in the triple-zeta basis, plus the difference between CCSD(T) and MP2 in the double-zeta one, without its highest empty orbitals. For the pair it's the lowest over the configurations that are lowest in r²SCAN, ωB97M-V or MP2. A run with an amplitude over 0.6 has broken down, and isn't counted, for the pair or for an atom. CCSD(T) also needs the same Hartree–Fock determinant in both bases. So under 100 eV it isn't given where a jump in the difference between their MP2 correlation energies suggests otherwise, as at about 0.2% of points. MP2 and CCSD(T) correlate all 31 electrons.", "formulas": "ZBL, Kr–C and Molière aren't calculations of this pair. They're the general screened Coulomb formulas that simulators of sputtering and implantation use, with the last two on Firsov's screening length, as in SDTrimSP's manual (Mutzke et al., report IPP 2019-02).", "numerical_checks": "A sample of 89 pairs was searched again, about twice as widely. Atoms with open d shells are the hardest to search, and there is one such atom in 39 of those pairs, and two in 14. Of the sample's 1845 distances, the second search was over 0.05 eV lower at 5 (at worst by 0.08 eV, for Mg–La at 2.2 Å, or 4% of its energy of 2.11 eV), and the first at 4 (at worst by 0.12 eV, for Br–Zr at 2 Å, or 7.1% of its energy of -1.67 eV). At 24 test geometries of 12 pairs, a much finer grid, exact integrals on the same density, and dropping fewer nearly dependent functions each moved r²SCAN's repulsion by at most 0.004 eV, and at most 0.7%.", "lab_check": "This sort of pair hasn't been checked against measurements, which we have only for pairs of noble gases. Pairs of noble gases missed our check against 26 curves of 14 pairs, which were fitted to the scattering of fast beams between 1954 and 1974, and mostly come from one review (Leonas, Sov. Phys. Usp. 15, 266 (1973)). At the middles of those curves, from 0.4 to 78 eV, r²SCAN's closest approach is off by a mean 5.4% (the mark was 5%, the signed mean is +3.7% and the worst 13%), CCSD(T)'s by 5.4% and the ZBL formula's by 9.7%. In its changes between pairs, of a mean 0.61 Å, r²SCAN is off by 21% (the mark was a third), with the right sign in 219 of the 222 over 0.1 Å.", "free_atoms_in_r²SCAN": {"H": {"spin": 1, "highest_filled_level_eV": -8.03}, "Zn": {"spin": 0, "highest_filled_level_eV": -6.22}}, "energies_eV": [{"distance_Å": 0.05, "r²SCAN": 5920.5, "LDA": 5921.1, "PBE0": 5920.5, "ωB97M-V": 5920.8, "Hartree–Fock": 5920.4, "MP2": 5921.0, "CCSD(T)": 5920.6, "ZBL": 6064.6, "Kr–C": 6142.8, "Molière": 5844.0}, {"distance_Å": 0.07, "r²SCAN": 3725.2, "LDA": 3725.8, "PBE0": 3725.3, "ωB97M-V": 3725.5, "Hartree–Fock": 3725.0, "MP2": 3725.7, "CCSD(T)": 3725.2, "ZBL": 3839.0, "Kr–C": 3885.2, "Molière": 3696.2}, {"distance_Å": 0.1, "r²SCAN": 2193.7, "LDA": 2193.9, "PBE0": 2193.6, "ωB97M-V": 2193.7, "Hartree–Fock": 2193.3, "MP2": 2194.0, "CCSD(T)": 2193.5, "ZBL": 2275.9, "Kr–C": 2296.7, "Molière": 2191.1}, {"distance_Å": 0.125, "r²SCAN": 1540.1, "LDA": 1540.1, "PBE0": 1540.0, "ωB97M-V": 1540.1, "Hartree–Fock": 1539.7, "MP2": 1540.5, "CCSD(T)": 1540.0, "ZBL": 1601.8, "Kr–C": 1613.1, "Molière": 1542.1}, {"distance_Å": 0.15, "r²SCAN": 1132.5, "LDA": 1132.4, "PBE0": 1132.4, "ωB97M-V": 1132.6, "Hartree–Fock": 1132.0, "MP2": 1132.9, "CCSD(T)": 1132.4, "ZBL": 1182.5, "Kr–C": 1189.9, "Molière": 1139.1}, {"distance_Å": 0.2, "r²SCAN": 660.1, "LDA": 660.2, "PBE0": 660.1, "ωB97M-V": 660.2, "Hartree–Fock": 659.5, "MP2": 660.6, "CCSD(T)": 660.0, "ZBL": 706.8, "Kr–C": 713.1, "Molière": 684.8}, {"distance_Å": 0.25, "r²SCAN": 407.2, "LDA": 407.5, "PBE0": 407.2, "ωB97M-V": 407.2, "Hartree–Fock": 406.4, "MP2": 407.7, "CCSD(T)": 407.0, "ZBL": 457.5, "Kr–C": 465.0, "Molière": 449.5}, {"distance_Å": 0.3, "r²SCAN": 261.9, "LDA": 262.3, "PBE0": 261.9, "ωB97M-V": 261.9, "Hartree–Fock": 261.1, "MP2": 262.4, "CCSD(T)": 261.7, "ZBL": 312.0, "Kr–C": 320.3, "Molière": 313.4}, {"distance_Å": 0.35, "r²SCAN": 174.9, "LDA": 175.4, "PBE0": 175.0, "ωB97M-V": 175.0, "Hartree–Fock": 174.2, "MP2": 175.4, "CCSD(T)": 174.8, "ZBL": 221.0, "Kr–C": 229.4, "Molière": 228.4}, {"distance_Å": 0.4, "r²SCAN": 121.1, "LDA": 121.4, "PBE0": 121.2, "ωB97M-V": 121.2, "Hartree–Fock": 120.5, "MP2": 121.5, "CCSD(T)": 121.0, "ZBL": 161.2, "Kr–C": 169.0, "Molière": 172.1}, {"distance_Å": 0.45, "r²SCAN": 86.52, "LDA": 86.7, "PBE0": 86.59, "ωB97M-V": 86.6, "Hartree–Fock": 86.11, "MP2": 86.95, "CCSD(T)": 86.48, "ZBL": 120.3, "Kr–C": 127.3, "Molière": 133.1}, {"distance_Å": 0.5, "r²SCAN": 63.48, "LDA": 63.54, "PBE0": 63.57, "ωB97M-V": 63.58, "Hartree–Fock": 63.31, "MP2": 63.89, "CCSD(T)": 63.51, "ZBL": 91.65, "Kr–C": 97.67, "Molière": 105.0}, {"distance_Å": 0.6, "r²SCAN": 36.12, "LDA": 36.04, "PBE0": 36.31, "ωB97M-V": 36.31, "Hartree–Fock": 36.47, "MP2": 36.53, "CCSD(T)": 36.33, "ZBL": 55.73, "Kr–C": 60.0, "Molière": 68.21}, {"distance_Å": 0.7, "r²SCAN": 21.28, "LDA": 21.15, "PBE0": 21.55, "ωB97M-V": 21.55, "Hartree–Fock": 22.04, "MP2": 21.66, "CCSD(T)": 21.63, "ZBL": 35.6, "Kr–C": 38.56, "Molière": 46.17}, {"distance_Å": 0.8, "r²SCAN": 12.48, "LDA": 12.35, "PBE0": 12.79, "ωB97M-V": 12.77, "Hartree–Fock": 13.42, "MP2": 12.82, "CCSD(T)": 12.89, "ZBL": 23.61, "Kr–C": 25.66, "Molière": 32.11}, {"distance_Å": 0.9, "r²SCAN": 7.032, "LDA": 6.922, "PBE0": 7.352, "ωB97M-V": 7.326, "Hartree–Fock": 7.998, "MP2": 7.333, "CCSD(T)": 7.442, "ZBL": 16.12, "Kr–C": 17.57, "Molière": 22.77}, {"distance_Å": 1.0, "r²SCAN": 3.617, "LDA": 3.535, "PBE0": 3.925, "ωB97M-V": 3.894, "Hartree–Fock": 4.511, "MP2": 3.899, "CCSD(T)": 4.004, "ZBL": 11.27, "Kr–C": 12.31, "Molière": 16.37}, {"distance_Å": 1.1, "r²SCAN": 1.49, "LDA": 1.432, "PBE0": 1.776, "ωB97M-V": 1.745, "Hartree–Fock": 2.274, "MP2": 1.768, "CCSD(T)": 1.845, "ZBL": 8.023, "Kr–C": 8.795, "Molière": 11.9}, {"distance_Å": 1.2, "r²SCAN": 0.192, "LDA": 0.153, "PBE0": 0.453, "ωB97M-V": 0.425, "Hartree–Fock": 0.862, "MP2": 0.477, "CCSD(T)": 0.517, "ZBL": 5.805, "Kr–C": 6.38, "Molière": 8.73}, {"distance_Å": 1.3, "r²SCAN": -0.566, "LDA": -0.593, "PBE0": -0.329, "ωB97M-V": -0.351, "Hartree–Fock": 0.002, "MP2": -0.267, "CCSD(T)": -0.266, "ZBL": 4.257, "Kr–C": 4.689, "Molière": 6.449}, {"distance_Å": 1.4, "r²SCAN": -0.974, "LDA": -0.995, "PBE0": -0.758, "ωB97M-V": -0.773, "Hartree–Fock": -0.488, "MP2": -0.654, "CCSD(T)": -0.692, "ZBL": 3.16, "Kr–C": 3.483, "Molière": 4.793}], "closest_approach": {"about": "The turning point of a head-on collision with that energy in the centre-of-mass frame, by interpolating each method's energies.", "values": [{"energy_eV": 1, "distance_Å": {"r²SCAN": 1.132, "LDA": 1.128, "PBE0": 1.152, "ωB97M-V": 1.15, "Hartree–Fock": 1.188, "MP2": 1.153, "CCSD(T)": 1.157, "ZBL": 1.822, "Kr–C": 1.85, "Molière": 1.954}, "formulas'_errors_in_%_of_r²SCAN's_distance": {"ZBL": 61.0, "Kr–C": 63.5, "Molière": 72.6}, "of_the_methods_but_Hartree–Fock": {"spread_in_%_of_r²SCAN's_distance": 2.6, "against_ZBL": "all stop the atoms closer together"}}, {"energy_eV": 3, "distance_Å": {"r²SCAN": 1.024, "LDA": 1.021, "PBE0": 1.037, "ωB97M-V": 1.036, "Hartree–Fock": 1.062, "MP2": 1.036, "CCSD(T)": 1.041, "ZBL": 1.418, "Kr–C": 1.451, "Molière": 1.561}, "formulas'_errors_in_%_of_r²SCAN's_distance": {"ZBL": 38.4, "Kr–C": 41.7, "Molière": 52.4}, "of_the_methods_but_Hartree–Fock": {"spread_in_%_of_r²SCAN's_distance": 1.9, "against_ZBL": "all stop the atoms closer together"}}, {"energy_eV": 10, "distance_Å": {"r²SCAN": 0.84, "LDA": 0.838, "PBE0": 0.846, "ωB97M-V": 0.845, "Hartree–Fock": 0.858, "MP2": 0.846, "CCSD(T)": 0.847, "ZBL": 1.035, "Kr–C": 1.061, "Molière": 1.156}, "formulas'_errors_in_%_of_r²SCAN's_distance": {"ZBL": 23.2, "Kr–C": 26.4, "Molière": 37.6}, "of_the_methods_but_Hartree–Fock": {"spread_in_%_of_r²SCAN's_distance": 1.1, "against_ZBL": "all stop the atoms closer together"}}, {"energy_eV": 30, "distance_Å": {"r²SCAN": 0.635, "LDA": 0.634, "PBE0": 0.636, "ωB97M-V": 0.636, "Hartree–Fock": 0.638, "MP2": 0.637, "CCSD(T)": 0.636, "ZBL": 0.741, "Kr–C": 0.761, "Molière": 0.819}, "formulas'_errors_in_%_of_r²SCAN's_distance": {"ZBL": 16.7, "Kr–C": 19.9, "Molière": 29.1}, "of_the_methods_but_Hartree–Fock": {"spread_in_%_of_r²SCAN's_distance": 0.5, "against_ZBL": "all stop the atoms closer together"}}, {"energy_eV": 100, "distance_Å": {"r²SCAN": 0.4279, "LDA": 0.4283, "PBE0": 0.428, "ωB97M-V": 0.428, "Hartree–Fock": 0.4272, "MP2": 0.4286, "CCSD(T)": 0.4278, "ZBL": 0.4836, "Kr–C": 0.4954, "Molière": 0.511}, "formulas'_errors_in_%_of_r²SCAN's_distance": {"ZBL": 13.0, "Kr–C": 15.8, "Molière": 19.3}, "of_the_methods_but_Hartree–Fock": {"spread_in_%_of_r²SCAN's_distance": 0.2, "against_ZBL": "all stop the atoms closer together"}}, {"energy_eV": 300, "distance_Å": {"r²SCAN": 0.2841, "LDA": 0.2843, "PBE0": 0.2841, "ωB97M-V": 0.2841, "Hartree–Fock": 0.2838, "MP2": 0.2843, "CCSD(T)": 0.284, "ZBL": 0.3054, "Kr–C": 0.3094, "Molière": 0.3065}, "formulas'_errors_in_%_of_r²SCAN's_distance": {"ZBL": 7.5, "Kr–C": 8.9, "Molière": 7.9}, "of_the_methods_but_Hartree–Fock": {"spread_in_%_of_r²SCAN's_distance": 0.1, "against_ZBL": "all stop the atoms closer together"}}, {"energy_eV": 1000, "distance_Å": {"r²SCAN": 0.1608, "LDA": 0.1608, "PBE0": 0.1608, "ωB97M-V": 0.1608, "Hartree–Fock": 0.1608, "MP2": 0.1608, "CCSD(T)": 0.1608, "ZBL": 0.1652, "Kr–C": 0.1658, "Molière": 0.1618}, "formulas'_errors_in_%_of_r²SCAN's_distance": {"ZBL": 2.7, "Kr–C": 3.1, "Molière": 0.6}, "of_the_methods_but_Hartree–Fock": {"spread_in_%_of_r²SCAN's_distance": 0.0, "against_ZBL": "all stop the atoms closer together"}}, {"energy_eV": 3000, "distance_Å": {"r²SCAN": 0.0813, "LDA": 0.0813, "PBE0": 0.0813, "ωB97M-V": 0.0813, "Hartree–Fock": 0.0812, "MP2": 0.0813, "CCSD(T)": 0.0812, "ZBL": 0.0831, "Kr–C": 0.0837, "Molière": 0.081}, "formulas'_errors_in_%_of_r²SCAN's_distance": {"ZBL": 2.3, "Kr–C": 3.1, "Molière": -0.3}, "of_the_methods_but_Hartree–Fock": {"spread_in_%_of_r²SCAN's_distance": 0.0, "against_ZBL": "all stop the atoms closer together"}}]}, "momentum_transfer_cross_section": {"about": "The classical scattering integral of 1 − cos θ over the impact area, at that energy in the centre-of-mass frame, by our own quadrature. A calculated curve counts only where it's positive, so the pair's attraction is left out. The nuclear stopping is the energy that the moving atom loses to one at rest, integrated over the impact area, and so is that area times half its loss in a head-on collision. It's for the elements' mean masses, and leaves out electronic stopping.", "values": [{"energy_eV": 100, "area_Å²": {"r²SCAN": 0.762, "LDA": 0.763, "PBE0": 0.763, "ωB97M-V": 0.763, "Hartree–Fock": 0.761, "MP2": 0.766, "CCSD(T)": 0.763, "ZBL": 0.99, "Kr–C": 1.04, "Molière": 1.16}, "formulas'_errors_in_%_of_r²SCAN's_area": {"ZBL": 29.8, "Kr–C": 36.8, "Molière": 52.2}, "nuclear_stopping": {"H on Zn": {"energy_in_the_laboratory_eV": 102, "eV_Å²": {"r²SCAN": 2.31, "ZBL": 3.01}}, "Zn on H": {"energy_in_the_laboratory_eV": 6586, "eV_Å²": {"r²SCAN": 150.0, "ZBL": 195.0}}}}, {"energy_eV": 300, "area_Å²": {"r²SCAN": 0.349, "LDA": 0.35, "PBE0": 0.349, "ωB97M-V": 0.349, "Hartree–Fock": 0.348, "MP2": 0.35, "CCSD(T)": 0.349, "ZBL": 0.424, "Kr–C": 0.44, "Molière": 0.451}, "formulas'_errors_in_%_of_r²SCAN's_area": {"ZBL": 21.2, "Kr–C": 26.0, "Molière": 28.9}, "nuclear_stopping": {"H on Zn": {"energy_in_the_laboratory_eV": 305, "eV_Å²": {"r²SCAN": 3.18, "ZBL": 3.86}}, "Zn on H": {"energy_in_the_laboratory_eV": 19758, "eV_Å²": {"r²SCAN": 206.0, "ZBL": 250.0}}}}, {"energy_eV": 1000, "area_Å²": {"r²SCAN": 0.127, "LDA": 0.128, "PBE0": 0.127, "ωB97M-V": 0.127, "Hartree–Fock": 0.127, "MP2": 0.128, "CCSD(T)": 0.127, "ZBL": 0.14, "Kr–C": 0.142, "Molière": 0.138}, "formulas'_errors_in_%_of_r²SCAN's_area": {"ZBL": 9.7, "Kr–C": 11.5, "Molière": 7.9}, "nuclear_stopping": {"H on Zn": {"energy_in_the_laboratory_eV": 1015, "eV_Å²": {"r²SCAN": 3.87, "ZBL": 4.25}}, "Zn on H": {"energy_in_the_laboratory_eV": 65861, "eV_Å²": {"r²SCAN": 251.0, "ZBL": 275.0}}}}, {"energy_eV": 3000, "area_Å²": {"r²SCAN": 0.0391, "LDA": 0.0391, "PBE0": 0.0391, "ωB97M-V": 0.0391, "Hartree–Fock": 0.0391, "MP2": 0.0391, "CCSD(T)": 0.0391, "ZBL": 0.0413, "Kr–C": 0.0418, "Molière": 0.0396}, "formulas'_errors_in_%_of_r²SCAN's_area": {"ZBL": 5.7, "Kr–C": 6.9, "Molière": 1.3}, "nuclear_stopping": {"H on Zn": {"energy_in_the_laboratory_eV": 3046, "eV_Å²": {"r²SCAN": 3.56, "ZBL": 3.76}}, "Zn on H": {"energy_in_the_laboratory_eV": 197583, "eV_Å²": {"r²SCAN": 231.0, "ZBL": 244.0}}}}]}, "electronic_states": {"about": "In r²SCAN. The screening is the energy as a share of the bare nuclei's repulsion. The spin is the excess of electrons with one spin over those with the other, or 2S. Where S² is well over S(S + 1), the determinant mixes several spin states, and its spin needn't be the true ground state's. Other methods' spins are given where their lowest configuration's differs. A dipole is positive if the second atom's end is. The next configuration's energy is over the lowest's, and is given only where one that was run lies within 1 eV. It has to differ in its numbers of σ, π, δ or φ electrons, or of doubly filled orbitals.", "values": [{"distance_Å": 0.05, "screening": 0.685, "electrons": "15 σ, 12 π, 4 δ", "spin": 1, "S²": 0.76, "highest_filled_level_eV": -3.31, "dipole_D": -0.22, "next_configuration_eV": 0.19, "starts_tried": 5}, {"distance_Å": 0.07, "screening": 0.604, "electrons": "15 σ, 12 π, 4 δ", "spin": 1, "S²": 0.76, "highest_filled_level_eV": -3.29, "dipole_D": -0.27, "next_configuration_eV": 0.2, "starts_tried": 6}, {"distance_Å": 0.1, "screening": 0.508, "electrons": "15 σ, 12 π, 4 δ", "spin": 1, "S²": 0.76, "highest_filled_level_eV": -3.27, "dipole_D": -0.3, "next_configuration_eV": 0.19, "starts_tried": 6}, {"distance_Å": 0.125, "screening": 0.446, "electrons": "15 σ, 12 π, 4 δ", "spin": 1, "S²": 0.76, "highest_filled_level_eV": -3.26, "dipole_D": -0.31, "next_configuration_eV": 0.21, "starts_tried": 6}, {"distance_Å": 0.15, "screening": 0.393, "electrons": "15 σ, 12 π, 4 δ", "spin": 1, "S²": 0.76, "highest_filled_level_eV": -3.27, "dipole_D": -0.33, "next_configuration_eV": 0.24, "starts_tried": 6}, {"distance_Å": 0.2, "screening": 0.306, "electrons": "15 σ, 12 π, 4 δ", "spin": 1, "S²": 0.76, "highest_filled_level_eV": -3.3, "dipole_D": -0.37, "next_configuration_eV": 0.33, "starts_tried": 6}, {"distance_Å": 0.25, "screening": 0.236, "electrons": "15 σ, 12 π, 4 δ", "spin": 1, "S²": 0.76, "highest_filled_level_eV": -3.32, "dipole_D": -0.41, "next_configuration_eV": 0.4, "starts_tried": 6}, {"distance_Å": 0.3, "screening": 0.182, "electrons": "15 σ, 12 π, 4 δ", "spin": 1, "S²": 0.76, "highest_filled_level_eV": -3.34, "dipole_D": -0.43, "next_configuration_eV": 0.44, "starts_tried": 6}, {"distance_Å": 0.35, "screening": 0.142, "electrons": "15 σ, 12 π, 4 δ", "spin": 1, "S²": 0.76, "highest_filled_level_eV": -3.36, "dipole_D": -0.46, "next_configuration_eV": 0.48, "starts_tried": 6}, {"distance_Å": 0.4, "screening": 0.112, "electrons": "15 σ, 12 π, 4 δ", "spin": 1, "S²": 0.76, "highest_filled_level_eV": -3.39, "dipole_D": -0.49, "next_configuration_eV": 0.53, "starts_tried": 6}, {"distance_Å": 0.45, "screening": 0.0901, "electrons": "15 σ, 12 π, 4 δ", "spin": 1, "S²": 0.76, "highest_filled_level_eV": -3.42, "dipole_D": -0.53, "next_configuration_eV": 0.6, "starts_tried": 6}, {"distance_Å": 0.5, "screening": 0.0735, "electrons": "15 σ, 12 π, 4 δ", "spin": 1, "S²": 0.76, "highest_filled_level_eV": -3.46, "dipole_D": -0.58, "next_configuration_eV": 0.7, "starts_tried": 6}, {"distance_Å": 0.6, "screening": 0.0502, "electrons": "15 σ, 12 π, 4 δ", "spin": 1, "S²": 0.75, "highest_filled_level_eV": -3.57, "dipole_D": -0.68, "next_configuration_eV": 0.97, "starts_tried": 6}, {"distance_Å": 0.7, "screening": 0.0345, "electrons": "15 σ, 12 π, 4 δ", "spin": 1, "S²": 0.75, "highest_filled_level_eV": -3.71, "dipole_D": -0.74, "starts_tried": 6}, {"distance_Å": 0.8, "screening": 0.0231, "electrons": "15 σ, 12 π, 4 δ", "spin": 1, "S²": 0.75, "highest_filled_level_eV": -3.87, "dipole_D": -0.74, "starts_tried": 6}, {"distance_Å": 0.9, "screening": 0.0147, "electrons": "15 σ, 12 π, 4 δ", "spin": 1, "S²": 0.75, "highest_filled_level_eV": -4.03, "dipole_D": -0.67, "starts_tried": 6}, {"distance_Å": 1.0, "screening": 0.00837, "electrons": "15 σ, 12 π, 4 δ", "spin": 1, "S²": 0.75, "highest_filled_level_eV": -4.17, "dipole_D": -0.57, "starts_tried": 6}, {"distance_Å": 1.1, "screening": 0.00379, "electrons": "15 σ, 12 π, 4 δ", "spin": 1, "S²": 0.75, "highest_filled_level_eV": -4.31, "dipole_D": -0.43, "starts_tried": 6}, {"distance_Å": 1.2, "screening": 0.000534, "electrons": "15 σ, 12 π, 4 δ", "spin": 1, "S²": 0.76, "highest_filled_level_eV": -4.44, "dipole_D": -0.27, "starts_tried": 6}, {"distance_Å": 1.3, "screening": -0.0017, "electrons": "15 σ, 12 π, 4 δ", "spin": 1, "S²": 0.76, "highest_filled_level_eV": -4.57, "dipole_D": -0.09, "starts_tried": 6}, {"distance_Å": 1.4, "screening": -0.00316, "electrons": "15 σ, 12 π, 4 δ", "spin": 1, "S²": 0.76, "highest_filled_level_eV": -4.69, "dipole_D": 0.1, "starts_tried": 6}]}, "convergence_with_the_basis": [{"distance_Å": 0.07, "r²SCAN_eV": {"double_zeta": 3726.5, "triple_zeta": 3725.2, "quadruple_zeta": 3725.1}, "triple_over_quadruple_in_%": 0.0}, {"distance_Å": 0.3, "r²SCAN_eV": {"double_zeta": 262.6, "triple_zeta": 261.9, "quadruple_zeta": 261.7}, "triple_over_quadruple_in_%": 0.1}, {"distance_Å": 0.6, "r²SCAN_eV": {"double_zeta": 36.35, "triple_zeta": 36.12, "quadruple_zeta": 36.03}, "triple_over_quadruple_in_%": 0.2}, {"distance_Å": 1.0, "r²SCAN_eV": {"double_zeta": 3.675, "triple_zeta": 3.617, "quadruple_zeta": 3.601}, "triple_over_quadruple_in_%": 0.5}], "against_VASP": {"about": "How close VASP's PAW files can come. These are other runs than those above: r²SCAN without spin and with Fermi smearing of 0.3 eV, for the pair and its atoms, so that both codes treat spin and occupations alike. The values are free energies. VASP had its PBE-made files, a cubic box of 11 Å and the stated cutoff. Its error is against PySCF with all electrons, and includes those of its frozen cores, its overlapping spheres, its cutoff and its box, and that of PySCF's basis. The box's reached 3.5% in tests with Cs, at 3 eV. VASP's error is given as a percentage only where the all-electron repulsion is over 3 eV. A null is a run that didn't converge or finish, as VASP's may not where its spheres overlap far.", "values": [{"distance_Å": 0.35, "all_electrons_eV": 174.0, "VASP_eV": {"H and Zn at 400 eV": 192.6, "H_h_GW and Zn_sv_GW at 900 eV": 268.3}, "error_in_%": {"H and Zn at 400 eV": 10.7, "H_h_GW and Zn_sv_GW at 900 eV": 54.2}}, {"distance_Å": 0.4, "all_electrons_eV": 120.2, "VASP_eV": {"H and Zn at 400 eV": 142.1, "H_h_GW and Zn_sv_GW at 900 eV": 189.7}, "error_in_%": {"H and Zn at 400 eV": 18.3, "H_h_GW and Zn_sv_GW at 900 eV": 57.9}}, {"distance_Å": 0.45, "all_electrons_eV": 85.65, "VASP_eV": {"H and Zn at 400 eV": 105.8, "H_h_GW and Zn_sv_GW at 900 eV": 134.7}, "error_in_%": {"H and Zn at 400 eV": 23.5, "H_h_GW and Zn_sv_GW at 900 eV": 57.2}}, {"distance_Å": 0.5, "all_electrons_eV": 62.63, "VASP_eV": {"H and Zn at 400 eV": 79.15, "H_h_GW and Zn_sv_GW at 900 eV": 95.75}, "error_in_%": {"H and Zn at 400 eV": 26.4, "H_h_GW and Zn_sv_GW at 900 eV": 52.9}}, {"distance_Å": 0.6, "all_electrons_eV": 35.32, "VASP_eV": {"H and Zn at 400 eV": 44.59, "H_h_GW and Zn_sv_GW at 900 eV": 48.58}, "error_in_%": {"H and Zn at 400 eV": 26.2, "H_h_GW and Zn_sv_GW at 900 eV": 37.5}}, {"distance_Å": 0.7, "all_electrons_eV": 20.52, "VASP_eV": {"H and Zn at 400 eV": 24.97, "H_h_GW and Zn_sv_GW at 900 eV": 24.9}, "error_in_%": {"H and Zn at 400 eV": 21.7, "H_h_GW and Zn_sv_GW at 900 eV": 21.3}}, {"distance_Å": 0.8, "all_electrons_eV": 11.74, "VASP_eV": {"H and Zn at 400 eV": 13.62, "H_h_GW and Zn_sv_GW at 900 eV": 12.87}, "error_in_%": {"H and Zn at 400 eV": 16.0, "H_h_GW and Zn_sv_GW at 900 eV": 9.6}}, {"distance_Å": 0.9, "all_electrons_eV": 6.304, "VASP_eV": {"H and Zn at 400 eV": 6.997, "H_h_GW and Zn_sv_GW at 900 eV": 6.495}, "error_in_%": {"H and Zn at 400 eV": 11.0, "H_h_GW and Zn_sv_GW at 900 eV": 3.0}}, {"distance_Å": 1.0, "all_electrons_eV": 2.894, "VASP_eV": {"H and Zn at 400 eV": 3.125, "H_h_GW and Zn_sv_GW at 900 eV": 2.904}}, {"distance_Å": 1.1, "all_electrons_eV": 0.767, "VASP_eV": {"H and Zn at 400 eV": 0.848, "H_h_GW and Zn_sv_GW at 900 eV": 0.766}}, {"distance_Å": 1.2, "all_electrons_eV": -0.532, "VASP_eV": {"H and Zn at 400 eV": -0.494, "H_h_GW and Zn_sv_GW at 900 eV": -0.531}}, {"distance_Å": 1.3, "all_electrons_eV": -1.295, "VASP_eV": {"H and Zn at 400 eV": -1.274, "H_h_GW and Zn_sv_GW at 900 eV": -1.293}}, {"distance_Å": 1.4, "all_electrons_eV": -1.707, "VASP_eV": {"H and Zn at 400 eV": -1.694, "H_h_GW and Zn_sv_GW at 900 eV": -1.706}}]}, "run_times": ["a free atom's levels in PySCF, in r²SCAN and then Hartree–Fock, to choose its frozen core, 2 runs (1 atoms): 2 to 3 s each on 16 vCPUs (AMD EPYC).", "all-electron runs of a free atom in PySCF: a search of its configurations in r²SCAN, and then LDA, PBE0, ωB97M-V, Hartree–Fock, MP2 and CCSD(T), 2 runs (1 atoms): 9 to 52 s each on 16 vCPUs (AMD EPYC).", "all-electron runs of the pair at each distance in PySCF: a search of its configurations in r²SCAN, and then LDA, PBE0, ωB97M-V, Hartree–Fock, MP2 and CCSD(T) (2 atoms): 901 s on 16 vCPUs (Intel Xeon).", "a search of the pair's configurations, in all-electron Hartree–Fock in PySCF (2 atoms): 41 s on 16 vCPUs (Intel Xeon).", "all-electron r²SCAN single points without spin in PySCF, of the pair and its atoms (2 atoms): 22 s on 16 vCPUs (AMD EPYC)."]}